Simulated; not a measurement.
{"formula": "La2SnSi2", "space_group": "P4/mbm", "property": "Mössbauer parameters", "of": {"nucleus": "119Sn"}, "method": {"name": "r²SCAN", "program": "dft", "known_error": "In our tests its isomer shifts missed 27 measured ones by 0.12 mm/s on average, and its splittings were typically a quarter off, and too large for tin(II)."}, "notes": ["The parameters are for atoms at rest. Velocities are for the γ ray of 23.87 keV. The splitting has the sign of eQVzz, for the excited level's tabulated quadrupole moment Q of −132 mb (Stone, IAEA, INDC(NDS)-0833, 2021).", "The isomer shift is against CaSnO₃ or SnO₂, from the density at the nucleus by a straight line that is fitted to the measured shifts of 27 sites. How well it ranks similar crystals hasn't been tested.", "Spin–orbit coupling is left out, which can move the gradients at and beside Sn. In our tests it moved some heavy elements' by next to nothing, and Bi's in Bi₂Se₃ by over half."], "caution": "The crystal's structure or ground state is in some doubt; see the notes after the results.", "values": {"sites": {"Sn": {"isomer_shift_mm_per_s": 2.37, "quadrupole_splitting_mm_per_s": 1.92, "Vzz_1e21_V_per_m2": -23.1, "asymmetry": 0, "Vzz_axis": "along c"}}}, "structure": {"cell": {"a": 7.554, "c": 4.499}, "sites": [["La", "4g", 0.1816, 0.6816, 0], ["Sn", "2b", 0, 0, 0.5], ["Si", "4h", 0.3893, 0.8893, 0.5]], "relaxed_in": "r²SCAN", "starting_structure": "a calculated one, made by putting other elements into a structure from the Materials Project or the Crystallography Open Database and relaxing it with the learned potential PET-OMat"}, "ground_state": {"method": "r²SCAN", "program": "dft", "energy_above_hull_meV_per_atom": 41, "magnetic_order": "none"}, "notes_on_the_results": {"notes": ["By Löwdin's projections, Sn's valence shell holds 1.50 s and 2.58 p electrons, of which the p orbital along the axis of Vzz holds 1.08 electrons, and the two across it 0.75 each on average. These counts move charge from anions to cations, so they compare only between sites with like neighbours, and to about 0.03 electron. In our tests such counts followed large changes of a gradient, but not always those of about 10%. In a few test crystals an s electron was worth about +3.6 mm/s of shift, and a p electron −0.4.", "The remaining notes are on the crystal's structure and ground state.", "Another structure of this formula, one from Alexandria in space group Cmmm, lies 32 meV per atom below the crystal."]}, "run_times": {"this_property": ["r²SCAN single point with electric field gradients (10 atoms, 1,536 k-points): 11 s on 16 vCPUs (AMD EPYC).", "r²SCAN single point with electric field gradients (10 atoms, 700 k-points): 25 s on 4 vCPUs (AMD EPYC).", "r²SCAN single point (10 atoms, 350 k-points): 25 s on 4 vCPUs (AMD EPYC).", "Together these used 6.3 vCPU-minutes."]}}